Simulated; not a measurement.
{"formula": "K3AuSe2", "space_group": "R-3c", "property": "electronic permittivity and Born charges", "method": {"name": "HSE06 perturbation theory, with the ions held, on the structure from r²SCAN+rVV10", "program": "dft", "known_error": "In our tests of HSE06 on 19 crystals without moments, the electronic permittivity was typically 2% from the measured one, and at worst 35% too low."}, "notes": ["Those differ slightly, which adds to the error of any difference between the runs, and can by itself fail a check.", "The indices and the reflectance, at normal incidence, hold well below the gap and above the vibrations, and the polarisability is by Clausius and Mossotti's relation. A single permittivity is a mean over directions, and the single index and the reflectance follow from the mean electronic permittivity. The principal indices are listed lowest first, and the birefringence is their spread.", "Tensors have x along a and y in the plane of a and b, and a Born tensor is that of the atom at its site's listed position, with a row for each direction of the field.", "The structure's stability wasn't tested in HSE06.", "The values leave out spin–orbit coupling.", "The remaining notes are on the crystal's structure and ground state.", "The gap in r²SCAN+rVV10 is typically 20 to 30% too narrow, by our tests.", "With spin–orbit coupling a gap in r²SCAN+rVV10 is usually too narrow, so it needn't be nearer the real one than the gap without."], "caution": "Some of these results are doubtful; see the notes after them.", "values": {"electronic_permittivity": 3.49, "refractive_index": 1.87, "principal_refractive_indices": [1.74, 1.74, 2.101], "birefringence": 0.361, "reflectance_below_the_gap": 0.092, "electronic_polarisability_Å3_per_formula_unit": 22.1, "electronic_permittivity_tensor": [[3.03, 0, 0], [0, 3.03, 0], [0, 0, 4.41]], "born_charges_e": [{"site": "K", "mean": 1.09, "tensor": [[1.14, 0, 0], [0, 1.08, 0.04], [0, 0.16, 1.05]]}, {"site": "Au", "mean": 0.08, "tensor": [[-0.67, -0.01, 0], [0.01, -0.67, 0], [0, 0, 1.59]]}, {"site": "Se", "mean": -1.67, "tensor": [[-1.33, -0.01, 0], [0.01, -1.33, 0], [0, 0, -2.37]]}]}, "structure": {"cell": {"a": 8.836, "c": 18.083}, "sites": [["K", "18e", 0.2908, 0, 0.25], ["Au", "6b", 0, 0, 0], ["Se", "12c", 0, 0, 0.1344]], "relaxed_in": "r²SCAN+rVV10", "starting_structure": "a measured one from the Crystallography Open Database"}, "ground_state": {"method": "r²SCAN+rVV10", "program": "dft", "energy_above_hull_meV_per_atom": 0, "magnetic_order": "none"}, "notes_on_the_results": {"notes": ["The field's k-mesh was a little too coarse. So HSE06's response is corrected by two thirds of the change that r²SCAN shows from that mesh to a converged one, since HSE06's electronic permittivity changed by about that share in our tests. Uncorrected, the mean electronic permittivity is 3.45."]}, "run_times": {"this_property": ["HSE06 single point (12 atoms, 16 k-points): 14 s on 16 vCPUs (AMD EPYC).", "HSE06 DFPT permittivity and Born charges with their ground state (12 atoms, 16 k-points): 5.3 min on 32 vCPUs (AMD EPYC).", "r²SCAN DFPT permittivity and Born charges with their ground state (12 atoms, 16 k-points): 2.6 min on 4 vCPUs (AMD EPYC).", "r²SCAN DFPT permittivity and Born charges with their ground state (12 atoms, 50 k-points, further k-points of its own for the field's response): 28 s on 16 vCPUs (AMD EPYC).", "Together these used 3.2 vCPU-hours."]}}